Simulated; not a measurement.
{"what": "The passage of one Mg atom through monolayer 1H-WSe₂ with one W vacancy.", "series": ["Metals through monolayer 1H-WSe₂ with one W vacancy (the metal changes)", "Mg through openings in monolayer 1H-WSe₂ (the opening changes)", "Mg through sheets with one metal vacancy (the sheet changes)"], "method": "Plane-wave PAW DFT in our DFT code, with a smooth cutoff about 450 eV, Gaussian smearing of 0.01 eV, a dipole correction and a search for lower electronic states at each minimum and top. Structures, and every value that names no other method, are from r²SCAN+rVV10 on Γ alone, at its own lattice constant. The values of HSE06+rVV10, rev-vdW-DF2, RPBE are single points at those structures, and not their own minima or saddles. HSE06's rVV10 has our DFT code's own fitted damping. RPBE has no dispersion. Each value under energies includes the change that r²SCAN+rVV10 gave on a Γ-centred 3×3 k-mesh. The periodic cell is neutral, with one guest, and the sheet free-standing, with no substrate, metal film or field. Energies are static, with no zero-point or thermal terms, and with collinear spin and no spin–orbit coupling.", "search": "The learned potential PET-MAD-S 1.6 proposed the structures: it dropped the atom on up to ten spots of each face (or of one, where they're alike) and put it at 16 random places in the sheet, all within 2.5 Å of the defect's middle. The minima and tops given here were then relaxed in r²SCAN+rVV10, with every atom free and the cell fixed, the tops by a climbing elastic band. The atom was also dropped into the widest channel in r²SCAN+rVV10 itself. The path is the lowest over all those hops, which may be joined through copies by symmetry. Hops that looked far lower than the highest weren't climbed. No path was tried on which the atom stays behind in place of one of the sheet's, so a lower route may exist.", "lab_check": "The barriers are unchecked, as we found no measured one for a metal's passage through a known opening. Against related measurements, mostly on supported sheets or bulk crystals, r²SCAN+rVV10 missed two of our marks. Taking a top under the free atom's energy plus 0.3 eV as passable, it gave 4 of 5 reported outcomes (3 of them inferred with DFT's help), but not the only one that was blocked, Au at bilayer silica. For K on graphene it gave a binding 46% (0.46 eV) stronger, and a height just over 7% lower, than those on graphite, against marks of 25% and 7%. It met our marks on 6 bond lengths in graphene's holes (1.2% off on average; 4 are EXAFS fits of N-doped carbon powders) and on adatoms' sites and magnetism (5 of 6 right, but not Co's site).", "known_errors": "The search can miss a lower path or minimum. A second one, with other random starts and twice the effort, moved 5 of 58 random cases' barriers by over 0.1 eV: one down by 0.4 eV (53%), and four up by 8 to 14%. Another learned potential led DFT to a barrier over 0.1 eV lower in 2 of 27 (by 4 to 5%), and to such a deeper minimum in 1 of 28 (by 7% of its binding). Cells about twice as large moved 10 barriers by 0.05 eV on average (1.5% of their mean, but 45% of the smallest), and their binding energies by up to 7%, though the cases that depend most on the k-mesh weren't among them. In 4 cases VASP, on the same structures, differed by up to 0.02 eV in the barrier (at most 8%) and up to 0.13 eV in the binding energy (29% of that one).", "definitions": "A minimum counts if the guest has pulled none of the sheet's atoms from its place and lies within 3.3 Å of the defect's axis, or else only where no other was found. A landing is the lowest such one that an atom dropped from that side relaxed into, which can lie within the sheet, or at which the proposed paths stopped at over 2.2 Å from the middle on that side, if the way from there has the same top. A barrier is the path's top over that landing, so it leaves out the energy to get away again afterwards. The binding energy is the free atom's and the empty sheet's, less that of the deepest minimum that counts, which needn't lie on the path. A height is over the sheet's middle plane, as that lies about the atom. The solid metal is hcp Mg.", "empty_sheet": {"cell": "W26Se54", "unstrained_lattice_constant_A": 3.299, "faces_are_alike": false, "widest_straight_channel_radius_to_the_nuclei_A": 1.87, "cell_moment_muB": {"r²SCAN+rVV10": 0.0, "HSE06+rVV10": 0.0, "rev-vdW-DF2": 0.0, "RPBE": 0.0}, "highest_filled_and_lowest_empty_level_from_the_upper_vacuum_eV": {"r²SCAN+rVV10": [-5.15, -4.73], "HSE06+rVV10": [-5.41, -4.64]}, "about": "This is the lowest form that was found from starts near the plain cut. One whose atoms have hopped to other sites could be lower.", "largest_move_as_the_opening_relaxed_A": 0.28}, "free_atom_moment_muB": {"r²SCAN+rVV10": 0.0, "HSE06+rVV10": 0.0, "rev-vdW-DF2": 0.0, "RPBE": 0.0}, "outcome": "From above the atom relaxes as far as it does from below, so no barrier was found on the way in. What holds it back is the depth of its minimum. In r²SCAN+rVV10 the opening holds the atom 4.7 eV more tightly than the perfect sheet does, so getting away costs more than passing.", "energies": {"barrier_from_above_eV": {"r²SCAN+rVV10": 0.0}, "barrier_from_below_eV": {"r²SCAN+rVV10": 0.0}, "binding_energy_eV": {"r²SCAN+rVV10": 4.99, "HSE06+rVV10": 5.24, "rev-vdW-DF2": 4.09, "RPBE": 3.8}, "deepest_minimum_over_the_solid_metal_eV": {"r²SCAN+rVV10": -3.17}, "deepest_minimum_over_an_adatom_on_the_perfect_sheet_eV": {"r²SCAN+rVV10": -4.72, "HSE06+rVV10": -4.93, "rev-vdW-DF2": -3.84, "RPBE": -3.85}}, "agreement": {"binding_energy": "The 4 functionals span 1.44 eV (29% of r²SCAN+rVV10's value), and agree on the sign."}, "landing_from_above": {"height_A": -0.0, "nearest_neighbours_A": {"Se": [2.6, 2.61, 2.64, 2.64, 2.64, 2.64]}, "guest_hirshfeld_moment_muB": 0.04, "guest_bader_charge_e": 1.67, "largest_move_of_a_sheet_atom_A": 0.35, "cell_moment_muB": {"r²SCAN+rVV10": 2.0, "HSE06+rVV10": 2.0, "rev-vdW-DF2": 2.0, "RPBE": 2.0}, "highest_filled_and_lowest_empty_level_from_the_upper_vacuum_eV": {"r²SCAN+rVV10": [-5.14, -4.89], "HSE06+rVV10": [-5.4, -4.79]}}, "structures": {"about": "Cartesian positions in Å, from r²SCAN+rVV10, of the guest and of 24 of the sheet's atoms about its way.", "cell": [[14.846, 8.572, 0.0], [-14.846, 8.572, 0.0], [0.0, 0.0, 17.0]], "empty": ["W 3.34 -0.06 0.00", "Se 5.00 -0.96 -1.69", "Se -3.28 1.87 1.69", "Se -3.23 1.89 -1.60", "Se 1.62 -0.92 1.52", "Se 1.77 -1.02 -1.77", "W -1.61 2.90 0.11", "Se 0.00 2.09 1.87", "Se 0.00 1.78 -1.42", "Se -1.64 4.77 -1.61", "W 1.61 2.90 0.11", "Se 3.28 1.87 1.69", "Se 3.23 1.90 -1.60", "Se 1.64 4.77 -1.61", "W -1.73 -2.85 -0.11", "Se 0.00 -3.72 1.54", "Se 0.00 -3.79 -1.74", "W 1.73 -2.85 -0.12", "Se 3.31 -3.81 1.62", "Se -3.31 -3.81 1.62", "Se -4.99 -0.96 -1.69", "W -3.34 -0.06 0.00", "Se -1.63 -0.92 1.52", "Se -1.76 -1.02 -1.76"], "landing_from_above": ["Mg 0.00 0.02 0.00", "W 3.41 -0.03 0.00", "Se 5.02 -0.98 -1.68", "Se -3.29 1.90 1.65", "Se -3.29 1.90 -1.65", "Se 1.77 -1.01 1.66", "Se 1.77 -1.01 -1.67", "W -1.66 2.94 0.00", "Se 0.00 2.01 1.68", "Se 0.00 2.01 -1.68", "Se -1.66 4.81 -1.68", "W 1.66 2.94 0.00", "Se 3.29 1.90 1.65", "Se 3.29 1.90 -1.65", "Se 1.66 4.81 -1.68", "W -1.79 -2.90 0.00", "Se 0.00 -3.75 1.62", "Se 0.00 -3.75 -1.62", "W 1.79 -2.90 0.00", "Se 3.37 -3.86 1.69", "Se -3.37 -3.86 1.69", "Se -5.02 -0.98 -1.68", "W -3.41 -0.03 0.00", "Se -1.77 -1.01 1.66", "Se -1.77 -1.01 -1.67"]}, "run_times": ["relaxation with r²SCAN+rVV10 in our DFT code (3 atoms): 8 s on 8 vCPUs (AMD EPYC).", "starting structures, relaxed by the learned potential PET-MAD-S 1.6 (80 atoms): 45 s on 4 vCPUs (AMD EPYC).", "r²SCAN+rVV10 relaxations in our DFT code, with searches for lower electronic states, 27 runs (80 to 81 atoms): 159 to 1,409 s each on 16 vCPUs (AMD EPYC).", "a search for resting places and paths, by the learned potential PET-MAD-S 1.6 (81 atoms): 125 s on 8 vCPUs (Intel Xeon).", "single points in our DFT code, with searches for lower electronic states, by r²SCAN+rVV10, rev-vdW-DF2, RPBE, 4 runs (1 to 81 atoms): 26 to 1,057 s each on 16 vCPUs (AMD EPYC).", "HSE06+rVV10 single point in our DFT code, started from r²SCAN+rVV10's, with searches for lower electronic states, 3 runs (80 to 81 atoms): 51 to 73 s each on one H200.", "HSE06+rVV10 single point in our DFT code, started from r²SCAN+rVV10's, with searches for lower electronic states (1 atoms): 22 s on one H100.", "r²SCAN+rVV10 relaxation of the solid metal in our DFT code (2 atoms): 8 s on 8 vCPUs (AMD EPYC)."]}